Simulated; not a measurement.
{"formula": "YAg2Zn3", "space_group": "P6/mmm", "property": "surface energy and work function", "of": {"face": "(1 0 -1 0)", "terminations": ["half a plane of Ag, with 2 Zn at 0.76 Å beneath it as cut", "half a plane of Ag, with YZn at 1.53 Å beneath it as cut"]}, "method": {"name": "r²SCAN on a slab", "program": "dft", "known_error": "In our r²SCAN tests, work functions were 0.2 eV too low on average and up to 0.7 (37 faces of 16 crystals), and five elements' mean surface energies within 21% of measurement; compounds' are untested."}, "notes": ["The surface stress is rough: in our test on one face of a metal, it went from 0.8 to 1.9 N/m with the mesh and the thickness.", "The cut leaves half of one plane on each side, and a face that ends in a whole plane can have very different values.", "The slab's two sides differ, so its energy and stress are their means, and any pair of numbers is in the order of the terminations.", "The slab is bare and stoichiometric. A learned potential (PET-OMat) chose its cut and starting positions, from which r²SCAN relaxed it, with its middle held. A reconstruction may have been missed, and no other thickness was tried."], "structure": {"cell": {"a": 5.294, "c": 4.429}, "sites": [["Y", "1a", 0, 0, 0], ["Ag", "2c", "1/3", "2/3", 0], ["Zn", "3g", 0.5, 0, 0.5]], "relaxed_in": "r²SCAN", "starting_structure": "a calculated one from the Alexandria database", "slab": {"atoms": 36, "thickness_A": 13.8, "surface_cell": {"a": 6.9, "b": 6.9, "gamma": 79.8}}}, "values": {"mean_surface_energy_J_per_m2": 1.24, "work_function_eV": [4.01, 3.79], "mean_tensile_surface_stress_averaged_over_directions_N_per_m": 0.8, "outer_atoms_move_out_from_slab_middle_A": [{"Ag": -0.16}, {"Ag": -0.15}]}, "ground_state": {"method": "r²SCAN", "program": "dft", "energy_above_hull_meV_per_atom": 14, "magnetic_order": "none"}, "notes_on_the_results": {"notes": ["The cut breaks 17.1 Y–Zn (3.45 Å), 12.8 Ag–Zn (2.69 Å), 10.7 Y–Ag (3.06 Å), 8.5 Zn–Zn (2.65 Å) and 6.4 Ag–Ag (3.06 Å) bonds per nm², for the two new faces together.", "Another cut of this face gives 1.18 J/m², as the mean of its two sides."]}, "run_times": {"this_property": ["The learned potential PET-OMat, first guess at the structure, which DFT may not use (6 atoms): 9 s on 4 vCPUs (Intel Xeon).", "The learned potential PET-OMat, screening and relaxations of candidate slabs, 4 runs (at most 112 atoms): from 42 s (1 face) to 3.9 min (12 faces) on 16 vCPUs (Intel Xeon), summing to 6.5 min.", "r²SCAN relaxation in a fixed cell, 7 runs (cell with vacuum): from 21 s (18 atoms, 63 k-points, 4 steps) to 4.5 min (60 atoms, 24 k-points, 9 steps) on 16 vCPUs, summing to 8.9 min.", "r²SCAN single point, 11 runs: from 16 s (12 atoms, 990 k-points) to 3.6 min (60 atoms, 48 k-points, cell with vacuum) on 16 vCPUs, summing to 13 min.", "r²SCAN single point, 3 runs (6 atoms): from 12 s (1,815 k-points) to 37 s (2,541 k-points) on 4 vCPUs, summing to 83 s.", "Together these used 7.6 vCPU-hours.", "These runs were for 7 cuts of its faces together."]}}